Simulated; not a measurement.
{"material": "amorphous SiO₂/largely crystalline HfO₂ with an oxide layer of 50% Ca and 50% Pb", "family": "dipole layers between amorphous silica and largely crystalline hafnia", "design": {"dopant": "Ca", "codopant": "Pb", "share": 50}, "added_cations_1e14_per_cm2": {"Ca": 3.63, "Pb": 3.63}, "method": "Learned potentials made this structure. NEP89 quenched the two films, and PET-MAD relaxed them, and then, with every mass set to 25 u, melted the middle of the stack at 5000 K, held it at 3200 K for 4.5 ps, cooled it to 1400 K in 9 ps and then to 100 K, and relaxed it. r²SCAN at 500 eV (PAW, Γ point, dipole correction) then relaxed it for up to 12 steps, towards 0.12 eV/Å. Atoms tagged 0 stayed where the potentials put them, and those tagged 2 moved as one body. The undoped stacks' and crystalline oxides' values were calculated beforehand in the DFT code, with the same PAW files. A threshold shift is the vacuum step of a blank, which is the same stack with a layer of HfO₂, less this stack's.", "check_against_measurements": "This method missed its check: for six elements, differences between mean shifts were 0.32 V off, where 0.25 was allowed and predicting no change gives 0.44. That supports a large change's direction, and not its size. The other quantities are unchecked. No measured shift was compared for Ca. No measured shift was compared for Pb.", "limits": "There is no silicon channel, gate metal or fixed charge, and the layer was put at the interface by hand. The potentials have no explicit long-range electrostatics. PET-MAD's energies favour large dipoles more than r²SCAN's do, so it probably exaggerates differences between layers. The slab's free faces can set its gap. The melt's height is fixed by an assumed volume for each oxide, which the added thickness mostly repeats.", "note": "This is one small glass. Its step scatters from glass to glass by 0.6 to 1.2 V, depending on the layer, so only the mean of many is a prediction. A state's shares are as the DFT code divides it among the atoms, and another division would give other shares.", "zero_of_the_shifts": "The blank only adds HfO₂ to HfO₂, which should shift nothing, yet its vacuum step lies 0.26 ± 0.05 V from that of the stack with no layer, for an unknown cause. So the zero of these shifts is unsure by about that much, and those from the blank were mostly more negative than the measured ones.", "threshold_shift_of_all_cells_V": {"mean": -0.841, "standard_error": 0.073, "cells": 128, "mean_from_the_stack_with_no_layer": -0.576}, "r2SCAN": {"vacuum_step_hafnia_less_silica_eV": -0.106, "slab_gap_eV": 3.162, "highest_filled_state_shares": {"O": 0.93, "Si": 0.0, "Hf": 0.04, "Ca": 0.0, "Pb": 0.02}, "lowest_empty_state_shares": {"O": 0.39, "Si": 0.03, "Hf": 0.0, "Ca": 0.01, "Pb": 0.57}, "threshold_shift_V": -1.394, "largest_force_left_eV_per_angstrom": 0.077, "dopants": {"Ca": {"effective_coordination_number": 5.32, "oxygen_bond_angstrom": 2.398, "share_of_its_oxygens_on_Si": 0.71, "share_of_its_oxygens_on_Hf": 0.52}, "Pb": {"effective_coordination_number": 4.0, "oxygen_bond_angstrom": 2.402, "share_of_its_oxygens_on_Si": 0.6, "share_of_its_oxygens_on_Hf": 0.53}}, "Si_O_Si_bridges": 39, "oxygens_on_one_Si": 18, "O_O_bonds": 0}, "structure_from_the_learned_potentials": {"cell_angstrom": [10.5, 10.5, 29.0], "elements": "O Si O O O O Si O O O Si O O O Si O O Si O Si O Si O O O Si O Si Si O Si Si O O O O Si O O O O O Si O O O O O Si Si Si Si O O O O O O O O Si O O Si Si Si O O Si O Si O O Hf O Hf Hf Hf Hf O Hf O Hf Hf O O Hf O Hf O Hf O Hf O O Hf O O O Hf O Hf O O O O O O O O O O Hf O O O O O O O O O O O Hf Hf Hf O Hf O O Hf O O O O Hf O Hf O Hf O O O Ca Ca Ca O Pb Ca O O O O Pb O O O Pb Pb", "tags": "0101000010011010010001010111010000100011110111101101010110111110100100111122112212211212121122221111122122211221212221111222122111121211122221211111111111111111", "positions_angstrom": [[2.121, 7.28, 5.14], [6.512, 8.712, 9.873], [10.264, 1.556, 7.876], [6.034, 2.682, 12.144], [2.691, 8.242, 7.63], [8.355, 8.876, 6.695], [4.831, 10.38, 6.024], [0.05, 10.174, 5.915], [5.946, 1.608, 15.535], [6.27, 8.581, 8.263], [0.687, 0.964, 6.652], [2.576, 9.034, 11.18], [1.578, 2.399, 9.597], [10.127, 7.461, 5.512], [2.106, 0.894, 16.828], [0.096, 8.623, 7.927], [5.405, 4.219, 6.29], [5.254, 6.083, 10.039], [1.073, 3.748, 7.48], [0.381, 2.865, 8.635], [3.674, 9.359, 5.446], [9.746, 3.482, 11.283], [3.021, 3.514, 5.617], [10.224, 0.062, 13.286], [0.8, 4.905, 5.157], [3.999, 5.232, 14.58], [2.39, 5.578, 14.648], [4.784, 3.655, 11.951], [0.868, 6.426, 5.724], [5.383, 4.901, 11.102], [1.425, 3.586, 5.905], [3.498, 0.993, 8.247], [4.831, 1.484, 5.55], [4.603, 10.494, 7.617], [7.69, 9.555, 10.538], [6.742, 6.724, 6.533], [9.913, 8.779, 6.465], [4.023, 2.496, 7.849], [3.426, 0.647, 9.816], [3.445, 3.135, 11.219], [7.796, 0.863, 13.817], [8.772, 4.598, 11.886], [6.857, 8.356, 6.777], [3.824, 6.812, 10.324], [2.01, 6.786, 12.331], [9.727, 3.456, 9.63], [6.463, 7.13, 10.344], [1.055, 6.288, 7.343], [2.483, 7.419, 10.942], [1.449, 6.696, 13.879], [1.317, 7.613, 8.233], [9.354, 1.41, 13.5], [0.813, 2.128, 5.502], [3.471, 0.647, 15.856], [2.126, 0.716, 7.394], [4.165, 0.188, 12.46], [1.658, 1.196, 11.915], [6.137, 9.443, 5.781], [9.217, 1.98, 11.85], [1.323, 7.265, 9.807], [3.804, 10.119, 11.024], [0.817, 3.671, 11.699], [4.264, 4.113, 13.423], [5.452, 5.758, 6.904], [7.075, 0.466, 15.288], [3.242, 7.932, 6.112], [4.287, 6.706, 6.297], [5.161, 9.405, 10.492], [4.372, 2.923, 6.306], [5.309, 5.519, 8.51], [1.946, 2.581, 11.178], [7.801, 6.51, 16.388], [4.793, 2.387, 18.327], [7.919, 5.784, 18.207], [2.591, 3.381, 21.838], [4.341, 4.795, 22.324], [4.575, 6.024, 18.314], [9.438, 3.194, 19.634], [4.341, 10.043, 22.338], [6.095, 5.907, 22.044], [5.981, 8.786, 19.718], [9.59, 3.378, 21.842], [0.841, 4.793, 22.324], [2.584, 9.159, 19.522], [6.198, 4.639, 18.033], [2.591, 0.655, 22.042], [9.878, 8.521, 19.805], [4.34, 8.669, 23.81], [0.708, 8.533, 16.533], [7.837, 3.42, 23.797], [6.474, 7.34, 15.198], [4.164, 7.756, 19.255], [9.592, 2.127, 23.426], [2.59, 8.629, 21.854], [4.337, 3.423, 23.795], [0.842, 10.041, 22.338], [9.745, 9.228, 17.906], [5.098, 7.18, 16.723], [1.483, 8.181, 14.566], [4.391, 2.485, 16.44], [8.226, 0.598, 16.381], [7.843, 4.793, 22.328], [0.84, 6.227, 23.855], [8.019, 9.616, 20.114], [4.342, 0.984, 23.854], [6.088, 3.383, 21.84], [6.088, 8.631, 21.854], [0.648, 4.379, 20.122], [7.822, 4.501, 20.125], [0.842, 0.983, 23.856], [0.844, 3.422, 23.795], [9.377, 6.694, 19.251], [2.591, 7.374, 23.434], [4.51, 4.648, 20.136], [7.846, 6.227, 23.858], [9.591, 0.65, 22.047], [6.093, 0.656, 22.044], [0.827, 9.904, 20.278], [9.602, 4.383, 17.954], [9.965, 1.517, 18.81], [7.557, 2.021, 19.332], [9.592, 5.905, 22.04], [9.589, 8.627, 21.853], [4.341, 6.228, 23.854], [6.07, 3.396, 19.628], [7.84, 10.041, 22.34], [6.091, 2.131, 23.425], [6.579, 6.983, 19.126], [0.802, 5.83, 18.638], [2.686, 5.293, 18.198], [2.182, 2.543, 16.736], [2.592, 2.132, 23.424], [0.432, 6.546, 16.775], [2.59, 5.908, 22.039], [4.887, 6.503, 14.231], [1.225, 7.509, 19.616], [8.314, 0.376, 18.342], [7.841, 0.982, 23.86], [9.593, 7.374, 23.434], [0.841, 8.669, 23.81], [6.093, 7.376, 23.435], [4.339, 9.996, 20.259], [7.836, 8.667, 23.811], [2.368, 8.597, 17.467], [6.427, 0.505, 11.984], [4.549, 9.377, 16.85], [0.32, 4.332, 15.634], [0.975, 0.086, 16.009], [7.414, 4.109, 13.695], [2.116, 10.454, 13.822], [9.711, 2.695, 14.37], [6.435, 9.438, 15.14], [10.488, 6.028, 13.895], [4.368, 4.417, 15.935], [9.099, 6.86, 12.265], [6.359, 9.916, 18.142], [2.515, 0.433, 18.331], [7.49, 6.53, 13.628], [2.592, 2.892, 19.489], [10.395, 10.424, 11.0]]}, "structure_after_r2SCAN": {"cell_angstrom": [10.5, 10.5, 29.0], "elements": "O Si O O O O Si O O O Si O O O Si O O Si O Si O Si O O O Si O Si Si O Si Si O O O O Si O O O O O Si O O O O O Si Si Si Si O O O O O O O O Si O O Si Si Si O O Si O Si O O Hf O Hf Hf Hf Hf O Hf O Hf Hf O O Hf O Hf O Hf O Hf O O Hf O O O Hf O Hf O O O O O O O O O O Hf O O O O O O O O O O O Hf Hf Hf O Hf O O Hf O O O O Hf O Hf O Hf O O O Ca Ca Ca O Pb Ca O O O O Pb O O O Pb Pb", "tags": "0101000010011010010001010111010000100011110111101101010110111110100100111122112212211212121122221111122122211221212221111222122111121211122221211111111111111111", "positions_angstrom": [[2.121, 7.28, 5.14], [6.555, 8.701, 9.866], [10.264, 1.556, 7.876], [6.088, 2.679, 12.094], [2.691, 8.242, 7.63], [8.355, 8.876, 6.695], [4.831, 10.38, 6.024], [0.05, 10.174, 5.915], [6.119, 1.594, 15.448], [6.27, 8.581, 8.263], [0.687, 0.964, 6.652], [2.63, 9.039, 11.181], [1.586, 2.368, 9.571], [10.127, 7.461, 5.512], [2.302, 0.906, 16.737], [0.096, 8.623, 7.927], [5.405, 4.219, 6.29], [5.295, 6.092, 10.034], [1.073, 3.748, 7.48], [0.381, 2.865, 8.635], [3.674, 9.359, 5.446], [9.806, 3.466, 11.264], [3.021, 3.514, 5.617], [10.336, 0.066, 13.262], [0.8, 4.905, 5.157], [4.134, 5.237, 14.507], [2.536, 5.611, 14.627], [4.827, 3.638, 11.906], [0.868, 6.426, 5.724], [5.409, 4.907, 11.086], [1.425, 3.586, 5.905], [3.498, 0.993, 8.247], [4.831, 1.484, 5.55], [4.603, 10.494, 7.617], [7.745, 9.553, 10.492], [6.742, 6.724, 6.533], [9.913, 8.779, 6.465], [4.023, 2.496, 7.849], [3.454, 0.634, 9.805], [3.502, 3.124, 11.136], [7.9, 0.851, 13.71], [8.825, 4.569, 11.863], [6.857, 8.356, 6.777], [3.877, 6.847, 10.272], [2.105, 6.74, 12.284], [9.753, 3.491, 9.613], [6.519, 7.12, 10.327], [1.055, 6.288, 7.343], [2.543, 7.426, 10.919], [1.567, 6.683, 13.841], [1.317, 7.613, 8.233], [9.453, 1.409, 13.443], [0.813, 2.128, 5.502], [3.647, 0.646, 15.745], [2.126, 0.716, 7.394], [4.246, 0.21, 12.436], [1.742, 1.191, 11.886], [6.137, 9.443, 5.781], [9.312, 1.952, 11.793], [1.359, 7.282, 9.804], [3.861, 10.122, 11.017], [0.88, 3.668, 11.664], [4.27, 4.076, 13.365], [5.452, 5.758, 6.904], [7.233, 0.447, 15.198], [3.242, 7.932, 6.112], [4.287, 6.706, 6.297], [5.211, 9.399, 10.488], [4.372, 2.923, 6.306], [5.309, 5.519, 8.51], [2.0, 2.575, 11.141], [8.009, 6.57, 16.277], [5.04, 2.416, 18.195], [8.169, 5.815, 18.092], [2.87, 3.388, 21.713], [4.62, 4.803, 22.199], [4.831, 6.031, 18.219], [9.693, 3.196, 19.502], [4.62, 10.05, 22.212], [6.374, 5.915, 21.918], [6.244, 8.811, 19.596], [9.869, 3.385, 21.717], [1.12, 4.8, 22.199], [2.839, 9.183, 19.419], [6.466, 4.653, 17.905], [2.87, 0.663, 21.916], [10.135, 8.532, 19.701], [4.619, 8.676, 23.684], [0.902, 8.552, 16.444], [8.116, 3.427, 23.671], [6.636, 7.342, 15.103], [4.422, 7.796, 19.094], [9.871, 2.134, 23.3], [2.869, 8.637, 21.729], [4.616, 3.431, 23.669], [1.121, 10.048, 22.212], [9.957, 9.238, 17.798], [5.291, 7.185, 16.599], [1.594, 8.193, 14.457], [4.568, 2.496, 16.332], [8.431, 0.574, 16.235], [8.122, 4.8, 22.202], [1.119, 6.235, 23.729], [8.28, 9.646, 19.988], [4.62, 0.992, 23.729], [6.367, 3.39, 21.715], [6.367, 8.638, 21.729], [0.904, 4.387, 19.983], [8.086, 4.516, 19.99], [1.12, 0.99, 23.73], [1.123, 3.429, 23.669], [9.63, 6.711, 19.14], [2.87, 7.382, 23.308], [4.784, 4.662, 20.009], [8.125, 6.234, 23.732], [9.87, 0.657, 21.921], [6.372, 0.663, 21.918], [1.082, 9.918, 20.15], [9.836, 4.393, 17.817], [10.217, 1.537, 18.642], [7.816, 2.031, 19.193], [9.871, 5.913, 21.914], [9.868, 8.634, 21.727], [4.62, 6.236, 23.728], [6.347, 3.408, 19.5], [8.118, 10.048, 22.214], [6.37, 2.138, 23.299], [6.814, 6.995, 19.008], [1.052, 5.859, 18.53], [2.939, 5.302, 18.112], [2.383, 2.556, 16.632], [2.871, 2.139, 23.298], [0.644, 6.559, 16.676], [2.869, 5.915, 21.913], [5.043, 6.478, 14.109], [1.478, 7.524, 19.508], [8.566, 0.379, 18.21], [8.12, 0.989, 23.734], [9.872, 7.381, 23.308], [1.12, 8.676, 23.684], [6.372, 7.384, 23.31], [4.61, 10.014, 20.13], [8.115, 8.675, 23.685], [2.568, 8.613, 17.353], [6.497, 0.513, 11.931], [4.74, 9.389, 16.778], [0.405, 4.336, 15.592], [1.157, 0.108, 15.928], [7.482, 4.103, 13.69], [2.251, 10.467, 13.792], [9.782, 2.718, 14.283], [6.59, 9.43, 15.02], [10.613, 6.0, 13.852], [4.586, 4.437, 15.846], [9.235, 6.802, 12.209], [6.614, 9.915, 18.001], [2.763, 0.447, 18.224], [7.618, 6.481, 13.537], [2.855, 2.948, 19.368], [10.502, 10.383, 11.0]]}, "run_times": ["melt and quench of 2 cells with the learned potential PET-MAD, 64 runs (160 atoms): 2,418 to 5,605 s each on 4 vCPUs (AMD EPYC, Intel Xeon).", "r²SCAN relaxation, 128 runs (160 atoms): 101 to 1,026 s each on 16 vCPUs (AMD EPYC, Intel Xeon).", "HSE06 single point, 4 runs (160 atoms): 413 to 654 s each on 16 vCPUs (AMD EPYC)."]}